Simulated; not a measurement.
{"formula": "YCoB4", "space_group": "Pbam", "property": "orbital make-up of the electronic states", "method": {"name": "r²SCAN, with Löwdin's projections of the states", "program": "our DFT code", "known_error": "In our tests on 61 crystals, our DFT code and VASP agreed within 0.05 eV on a centre and 1 point on a share nine times in ten, but another choice of orbitals often changes a share by 10 to 60% of itself, and typically moves a centre by 0.1 eV, or by 0.3 for an early metal's d and 0.7 for a metal's p."}, "notes": ["Our DFT code projects the states on free atoms' orbitals, made orthogonal by Löwdin's method, and our own script averages over energy, so counts and shares are approximate.", "A shell's centre is the mean energy of the middle 80% of its filled states, over all its element's atoms, and its marks are the means around their 10% and 90% points. Its count includes its share of the bonds, so a formally empty shell has one too.", "Energies are from the Fermi level, and states are counted down to −12 eV, or −17 for Y 4d and B 2p. A shell may have gaps between its marks, so its centre is a mean and needn't be a level. Weight in a distant band can pull a mark far out, and the centre too.", "Densities of states are of both spins, and are converged to about 5%, except beside narrow peaks and in dips. Those at the Fermi level are averaged over about 0.1 eV, so beside a steep edge they take in its tail.", "The rest of the states lies in shells that aren't named, such as most elements' outer s, or in no orbital, as between the atoms. Most metals' empty p shells aren't projected on, so their neighbours' counts and shares take in part of that weight.", "The d shell of Y is wide enough to take in part of the neighbours' states, so its weight in the filled states and at the Fermi level can be too high.", "The remaining notes are on the crystal's structure and ground state.", "r²SCAN can give a metal moments that are too large, or that the real one lacks, and can choose the wrong order."], "values": {"filled_shells": {"Y 4d": {"electrons_per_atom": 2.0, "centre_eV": -4.36, "lower_mark_eV": -9.9, "upper_mark_eV": -1.2}, "Co 3d": {"electrons_per_atom": 7.7, "centre_eV": -2.52, "lower_mark_eV": -4.8, "upper_mark_eV": -0.8}, "B 2p": {"electrons_per_atom": 2.5, "centre_eV": -4.62, "lower_mark_eV": -9.5, "upper_mark_eV": -1.7}}, "states_at_the_fermi_level_per_eV_per_atom": 0.065, "mean_states_per_eV_per_atom_in_ranges_from_the_fermi_level": {"−1.5 to 0 eV": 0.3, "−0.3 to 0 eV": 0.18, "0 to 0.3 eV": 0.19, "0 to 1.5 eV": 0.31}, "shares_at_the_fermi_level_percent": {"Co 3d": 43, "B 2p": 30, "Y 4d": 23, "the rest": 5}, "states_at_the_fermi_level_per_eV_per_atom_of_its_element": {"Y 4d": 0.089, "Co 3d": 0.17, "B 2p": 0.029}}, "structure": {"cell": {"a": 5.889, "b": 11.409, "c": 3.395}, "sites": [["Y", "4g", 0.1263, 0.1507, 0], ["Co", "4g", 0.1326, 0.4118, 0], ["B", "4h", 0.0233, 0.6902, 0.5], ["B", "4h", 0.1123, 0.5463, 0.5], ["B", "4h", 0.1392, 0.9674, 0.5], ["B", "4h", 0.2182, 0.8162, 0.5]], "relaxed_in": "r²SCAN", "starting_structure": "a calculated one from the Materials Project"}, "ground_state": {"method": "r²SCAN", "program": "our DFT code", "energy_above_hull_meV_per_atom": 0, "magnetic_order": "antiferromagnetic"}, "notes_on_the_results": {"notes": ["Within 1.5 eV of the Fermi level the density of states, per eV and atom and averaged over about 0.1 eV, is highest (0.47) at +0.40 eV. It stays above half of that from +0.18 to +1.48 eV. Within 1.5 eV of the Fermi level it is lowest (0.065) at the Fermi level."]}, "run_times": {"this_property": ["Our DFT code, r²SCAN single point with density of states (48 atoms, 108 k-points, 660-point k-mesh for the density of states, spin-polarised): 4.0 min on 16 vCPUs (AMD EPYC)."]}}